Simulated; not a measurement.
{"formula": "Nb2VSn", "space_group": "P4_2/mmc", "property": "plasma frequency and Fermi velocity", "method": {"name": "r²SCAN", "program": "The DFT code and BoltzTraP2 26.3.1", "known_error": "In our tests on 28 metals, its plasma frequencies missed the measured ones by 13% in the median and were mostly too high, most of all in the magnets Fe and FeSn, at 1.7 and 2.6 times the measured."}, "notes": ["BoltzTraP2 interpolated the bands from 1254 irreducible k-points. The sums over the Fermi surface are at 300 K, without spin–orbit coupling. The plasma frequency is Drude's, unscreened. All electrons are taken to have one mean free path λ, which isn't calculated. Correlations that make electrons heavier are left out.", "These are the figures of the magnetic order that is given, and can change much with that order.", "The remaining notes are on the crystal's structure and ground state.", "r²SCAN can give a metal moments that are too large, or that the real one lacks, and can choose the wrong order."], "values": {"plasma_frequency_eV": 2.36, "rms_fermi_velocity_1e5_m_per_s": 1.67, "resistivity_times_mean_free_path_1e-16_ohm_m2": 16.4, "lowest_plasma_frequency_eV": 2.25, "highest_plasma_frequency_eV": 2.57, "resistivity_times_mean_free_path_along_best_axis_1e-16_ohm_m2": 13.9, "resistivity_times_mean_free_path_along_worst_axis_1e-16_ohm_m2": 18.1}, "structure": {"cell": {"a": 5.23, "c": 5.22}, "sites": [["Nb", "4j", 0.2475, 0, 0], ["V", "2f", 0.5, 0.5, 0.25], ["Sn", "2c", 0, 0.5, 0]], "relaxed_in": "r²SCAN", "starting_structure": "a calculated one from the Open Quantum Materials Database"}, "ground_state": {"method": "r²SCAN", "program": "dft", "energy_above_hull_meV_per_atom": 44, "magnetic_order": "antiferromagnetic"}, "notes_on_the_results": {"notes": ["The plasma frequency is 2.25 eV in the ab plane and 2.57 along c, with a root mean square of 2.36. On their own k-mesh, these sums have 1.37 states per eV and atom at the Fermi level.", "The resistivity times λ is 18.1 × 10⁻¹⁶ Ω m² in the ab plane and 13.9 along c, with a harmonic mean of 16.4."]}, "run_times": {"this_property": ["r²SCAN single point with band energies, 11 runs (16 atoms, 320 k-points, spin-polarised): from 42 s (bands at 36 k-points) to 2.5 min (bands at 320 k-points) on 16 vCPUs, summing to 15 min.", "BoltzTraP2, band interpolation and Boltzmann transport, 5 runs (16 atoms, 28 bands): from 6 s (36 irreducible k-points) to 20 s (1,254 irreducible k-points) on 4 vCPUs, summing to 49 s.", "Together these used 4.1 vCPU-hours."]}}